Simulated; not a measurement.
{"formula": "KLa(CO3)2", "space_group": "C2/c", "property": "relaxed structure and formation energy", "method": {"name": "r²SCAN", "program": "dft", "known_error": "On oxides and halides in our tests, it missed measured formation enthalpies by 0.07 eV per atom and volumes by 1% on average. Its competing phases and elements may have used any of our builds. Put on one zero, their energies agreed within 0.13 meV per atom in nine of ten, but about one magnetic run in fifty ended in another state."}, "notes": ["A learned potential took the relaxation's first steps, and DFT finished it. No distortion of lower symmetry was looked for, except any that an order of spins or orbitals brings, so the crystal may be unstable against one.", "The hull is built from a list of measured and predicted phases of these elements, in the same method. Most of those were relaxed by a learned potential and then loosely by DFT, which in a few left the potential's cell as it was.", "A label such as O1 counts that element's sites, in the structure's order.", "Our list of phases has no other structure of this formula, so none was compared.", "The gap in r²SCAN is typically 20 to 30% too narrow, by our tests."], "structure": {"cell": {"a": 8.75, "b": 9.943, "c": 7.127, "beta": 111.96}, "sites": [["K", "4e", 0, 0.1315, 0.25], ["La", "4e", 0, 0.6058, 0.25], ["C", "8f", 0.2381, 0.3847, 0.2739], ["O", "8f", 0.0963, 0.3862, 0.1226], ["O", "8f", 0.1697, 0.2185, 0.6933], ["O", "8f", 0.2228, 0.0121, 0.6105]], "relaxed_in": "r²SCAN", "before_relaxation": {"source": "a calculated one from the Alexandria database", "space_group": "C2/c", "cell": {"a": 8.77, "b": 10.082, "c": 7.266, "beta": 111.35}, "sites": [["K", "4e", 0, 0.127, 0.25], ["La", "4e", 0, 0.6014, 0.25], ["C", "8f", 0.2355, 0.3801, 0.2634], ["O", "8f", 0.0933, 0.3858, 0.1151], ["O", "8f", 0.175, 0.2242, 0.71], ["O", "8f", 0.2234, 0.0193, 0.6184]]}}, "values": {"formation_energy_eV_per_atom": -2.312, "energy_above_hull_meV_per_atom": 0, "cohesive_energy_eV_per_atom": 6.02, "band_gap_eV": 4.93, "gap_is_direct": true, "least_direct_gap_eV": 4.93, "density_g_per_cm3": 3.44, "volume_Å3_per_atom": 14.38, "magnetic_order": "none", "dimensions_of_bonding": 3, "is_polar": false, "nearest_neighbours_Å": {"C–O": 1.27, "La–O": 2.42, "K–O": 2.84}, "neighbours": {"K": "10 O at 2.84 to 3.14 Å", "La": "8 O at 2.42 to 2.62 Å", "C": "3 O (1 at 1.27, 1 at 1.28 and 1 at 1.30 Å)", "O1": "1 C at 1.30 Å, 2 La at 2.47 and 2.62 Å and 1 K at 2.92 Å", "O2": "1 C at 1.27 Å, 1 La at 2.42 Å and 2 K at 3.07 and 3.14 Å", "O3": "1 C at 1.28 Å, 1 La at 2.54 Å and 2 K at 2.84 and 2.88 Å"}, "shortest_distances_of_other_pairs_Å": {"K–C": 3.23}, "lowest_mixture_of_other_formulas": [{"formula": "La2(CO3)3", "space_group": "I2_13", "share_of_atoms": 0.7, "formation_energy_eV_per_atom": -2.454, "structure_is_from": "our own calculations"}, {"formula": "K2CO3", "space_group": "P2_1/c", "share_of_atoms": 0.3, "formation_energy_eV_per_atom": -1.914, "structure_is_from": "the Materials Project"}], "energy_above_that_mixture_meV_per_atom": -20}, "notes_on_the_results": {"notes": ["Through its 8 O, La shares edges with 2 La and 2 C, and corners with 4 C. Through its 3 O, C shares an edge with 1 La, and corners with 2 La. That count leaves out K.", "The formation energy is relative to bcc K, double hcp La, graphite and O₂ molecules.", "The relaxed crystal is itself among the listed phases, one built by analogy with a form of KGdC₂O₆.", "No moments survive from a start with parallel spins.", "The band gap is direct, at the zone-boundary point k = (0, 1, 0). Here k is in the reciprocal axes of the conventional cell."]}, "run_times": {"relaxation_and_ground_state": ["The learned potential PET-MAD, first guess at the structure, which DFT may not use (20 atoms): 17 s on 4 vCPUs (AMD EPYC).", "r²SCAN single point (20 atoms, 36 k-points, spin-polarised): 12 s on 4 vCPUs (AMD EPYC).", "r²SCAN single point (20 atoms, 160 k-points): 7 s on 16 vCPUs (AMD EPYC).", "r²SCAN relaxation (20 atoms, 36 k-points, 6 steps): 9 s on 16 vCPUs (AMD EPYC).", "r²SCAN single point with band energies (20 atoms, 36 k-points, bands at 84 k-points): 10 s on 16 vCPUs (AMD EPYC).", "r²SCAN single point with band energies (20 atoms, 36 k-points, bands at 5 k-points): 10 s on 4 vCPUs (AMD EPYC).", "Together these used 9.5 vCPU-minutes."]}}